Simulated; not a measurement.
{"formula": "Sr3SF3", "space_group": "R-3", "property": "relaxed structure and formation energy", "method": {"name": "r²SCAN", "program": "dft", "known_error": "On oxides and halides in our tests, it missed measured formation enthalpies by 0.07 eV per atom and volumes by 1% on average. Its competing phases and elements may have used any of our builds. Put on one zero, their energies agreed within 0.13 meV per atom in nine of ten, but about one magnetic run in fifty ended in another state."}, "notes": ["A learned potential took the relaxation's first steps, and DFT finished it. No distortion of lower symmetry was looked for, except any that an order of spins or orbitals brings, so the crystal may be unstable against one.", "The hull is built from a list of measured and predicted phases of these elements, in the same method. Most of those were relaxed by a learned potential and then loosely by DFT, which in a few left the potential's cell as it was.", "The formation energy is relative to fcc Sr (ferromagnetic in r²SCAN, unlike the real metal; the moments lower that metal by about 8 meV per Sr atom), orthorhombic S₈ and F₂ molecules.", "Our list of phases has no other structure of this formula, so none was compared.", "The gap in r²SCAN is typically 20 to 30% too narrow, by our tests."], "values": {"formation_energy_eV_per_atom": -3.37, "energy_above_hull_meV_per_atom": 60, "cohesive_energy_eV_per_atom": 4.94, "band_gap_eV": 1.13, "gap_is_direct": false, "least_direct_gap_eV": 1.37, "density_g_per_cm3": 3.79, "volume_Å3_per_atom": 22.02, "magnetic_order": "none", "dimensions_of_bonding": 3, "is_polar": false, "nearest_neighbours_Å": {"Sr–F": 2.49, "Sr–S": 2.99}, "neighbours": {"Sr": "4 F (1 at 2.49, 2 at 2.54 and 1 at 2.55 Å) and 2 S at 2.99 Å", "S": "6 Sr at 2.99 Å", "F": "4 Sr (1 at 2.49, 2 at 2.54 and 1 at 2.55 Å)"}, "lowest_mixture_of_other_formulas": [{"formula": "SrF2", "space_group": "Fm-3m", "share_of_atoms": 0.643, "formation_energy_eV_per_atom": -4.24, "structure_is_from": "the Materials Project"}, {"formula": "SrS", "space_group": "Fm-3m", "share_of_atoms": 0.286, "formation_energy_eV_per_atom": -2.464, "structure_is_from": "the Materials Project"}, {"formula": "Sr", "share_of_atoms": 0.071}], "energy_above_that_mixture_meV_per_atom": 60}, "structure": {"cell": {"a": 7.192, "c": 20.649}, "sites": [["Sr", "18f", -0.0002, 0.3307, 0.4142], ["S", "6c", 0, 0, 0.1666], ["F", "18f", -0.0006, 0.3344, 0.6268]], "relaxed_in": "r²SCAN", "before_relaxation": {"source": "a calculated one from the Alexandria database", "space_group": "R-3", "cell": {"a": 7.252, "c": 20.812}, "sites": [["Sr", "18f", 0.0002, 0.3314, 0.4149], ["S", "6c", 0, 0, 0.1666], ["F", "18f", 0, 0.3333, 0.6263]]}}, "notes_on_the_results": {"notes": ["Through its 2 S and 4 F, Sr shares edges with 8 Sr, and corners with 6 Sr (Sr–F/S–Sr 91 to 179°).", "No moments survive from a start with parallel spins.", "The band gap is indirect, from the zone-boundary point k = (0, 0.5, 1) to the zone-boundary point k = (0, 0, 1.5). The least direct gap lies at a point near k = (0.26, −0.13, 1.49). Here k is in the reciprocal axes of the conventional cell."]}, "run_times": {"relaxation_and_ground_state": ["The learned potential PET-MAD, first guess at the structure, which DFT may not use (14 atoms): 12 s on 4 vCPUs (Intel Xeon).", "r²SCAN single point, 2 runs (14 atoms): 15 s (50 k-points, spin-polarised) and 16 s (162 k-points) on 4 vCPUs (AMD EPYC).", "r²SCAN relaxation (14 atoms, 50 k-points, 4 steps): 8 s on 16 vCPUs (AMD EPYC).", "r²SCAN single point with band energies, 2 runs (14 atoms, 50 k-points): 7 s (bands at 42 k-points) and 9 s (bands at 51 k-points) on 16 vCPUs (AMD EPYC).", "Together these used 9.3 vCPU-minutes."]}}